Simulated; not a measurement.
{"formula": "SrAs", "space_group": "P-62m", "property": "second-order optical susceptibility", "method": {"name": "r²SCAN perturbation theory to third order, for the electrons at low frequency with the ions held, on the structure from r²SCAN+rVV10", "program": "The DFT code, with our own scripts for the figures over directions", "known_error": "In our tests on CdTe, ZnGeP₂, GaAs and ZnO, whose gaps in r²SCAN are under 1.5 eV, the largest entries were 1.2, 1.2, 1.35 and 3.2 times those measured with infrared light (ZnO's by Zu et al., arXiv:2304.14532), and a smaller entry was far rougher."}, "notes": ["The response has local fields but no excitons, and keeps r²SCAN's own gap, which is about 0.3 eV on its k-mesh, though a mesh can miss the band edges.", "d is half of χ⁽²⁾, in Voigt's notation with x along a and z along c. Symmetry, and Kleinman's at low frequency, gives the entries that aren't listed, and all change sign in the inverted crystal.", "A powder's d is Kurtz and Perry's root mean square over orientations, which ignores phase matching. The largest d is a size, without its sign.", "Miller's ratio is the powder's d over the cube of the mean linear susceptibility."], "caution": "The crystal's structure or ground state is in some doubt; see the notes after the results.", "structure": {"cell": {"a": 8.268, "c": 6.188}, "sites": [["Sr", "3f", 0.3116, 0, 0], ["Sr", "3g", 0.646, 0, 0.5], ["As", "2e", 0, 0, 0.298], ["As", "4h", "1/3", "2/3", 0.2076]], "relaxed_in": "r²SCAN+rVV10", "starting_structure": "a calculated one from the Materials Project"}, "values": {"powder_d_pm_per_V": 2.75, "largest_d_with_pump_and_harmonic_polarised_alike_pm_per_V": 3.98, "light_polarised_for_that_d": "along a", "d_pm_per_V": {"d11": -3.98}, "refractive_indices_for_light_polarised": {"across c": 2.454, "along c": 3.168}, "miller_ratio_pm_per_V": 0.011}, "ground_state": {"method": "r²SCAN+rVV10", "program": "dft", "energy_above_hull_meV_per_atom": 0, "magnetic_order": "none"}, "notes_on_the_results": {"notes": ["The remaining notes are on the crystal's structure and ground state.", "In r²SCAN+rVV10, a gap as narrow as this crystal's is often half the real one, or less."]}, "run_times": {"this_property": ["r²SCAN DFPT Raman tensors and χ⁽²⁾ with their ground state (12 atoms, 36 k-points, 288-point k-mesh for the density and further k-points of its own for the field's response): 11 min on 16 vCPUs (AMD EPYC)."]}}